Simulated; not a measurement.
{"formula": "TbS2", "space_group": "P4/nmm", "property": "Seebeck coefficient against doping and temperature", "of": {"carriers": "electrons"}, "method": {"name": "Boltzmann equation at a constant relaxation time, on r²SCAN's bands with spin–orbit coupling", "program": "VASP 6.6.1 and BoltzTraP2 26.3.1", "known_error": "In our tests on six undoped semimetals at 300 K, it had the wrong sign in four, and missed the measured coefficients by 9 to 177 μV/K. In later tests with our DFT code on ScAs and WSi₂, whose bands overlap by over 1 eV, it had the right signs, and missed their small coefficients by up to 7 μV/K. Our only test on a doped crystal whose bands overlap by over 0.1 eV in r²SCAN was Cu₃SbSe₄, which is really a semiconductor, and there it missed measured coefficients by up to 340 μV/K."}, "notes": ["The bands are VASP's, with its own PAW files, since our DFT code can't give spin–orbit coupling with the PAW files that we made to hold 4f in the core. So their gap without the coupling can differ from the ground state's.", "Each mass is that of one parabolic band with as many electrons and the same conductivity or Seebeck coefficient. Those are of the electrons alone, and count the undoped crystal's own among them. The Seebeck mass is null where no such band was found.", "While one sign of carrier conducts, the coefficient depends on how the relaxation time changes with energy, and not on its length. The second set of values has scattering in proportion to the density of states, which in doped crystals missed measurements by more, nearly always falling short, and sometimes had the wrong sign. Among undoped semimetals it had the measured sign in CoSi, NbP, NbAs, TaAs and ScAs, but on r²SCAN's bands not in Fe₂VAl.", "Doping only moves the Fermi level in the static crystal's bands, which is crude at 10²¹ per cm³. Phonon drag and polarons are left out, and whether the crystal can be so doped or so heated isn't calculated.", "The remaining notes are on the crystal's structure and ground state.", "A real form can lie above another if it is made at high pressure or temperature. DFT can also misrank two forms, as r²SCAN puts rutile above anatase, and hcp Co above bcc.", "Tb is calculated as trivalent, with its 4f electrons held in the core, so their moment and levels are left out. Its PAW file is pslibrary's, regenerated with an added f projector that was set by agreement with VASP."], "caution": "Some of these results are doubtful; see the notes after them.", "values": {"seebeck_coefficient_microvolt_per_K": null}, "structure": {"origin_choice": 2, "cell": {"a": 3.872, "c": 7.958}, "sites": [["Tb", "2c", 0.25, 0.25, 0.2734], ["S", "2a", 0.75, 0.25, 0], ["S", "2c", 0.25, 0.25, 0.6323]], "relaxed_in": "r²SCAN", "starting_structure": "a calculated one from the Materials Project"}, "ground_state": {"method": "r²SCAN", "program": "our DFT code", "energy_above_hull_meV_per_atom": 73, "magnetic_order_without_4f_moments": "none"}, "notes_on_the_results": {"notes": ["The interpolation misses further points by about 15 meV, which is more than our check allows. So the figures are only a guide, and aren't counted as this crystal's values.", "The undoped crystal's own electrons and holes change the coefficient by 10 μV/K or more up to 10²¹ per cm³ at 300 K, up to 10²¹ at 600 K and up to 10²¹ at 900 K, and the second set's often at heavier doping and lower temperature too. Those values, of which some even have their sign reversed, hang on the overlap, and on giving electrons and holes the same relaxation time. r²SCAN can close a real gap.", "The bands have an overlap of 4.51 eV, against an overlap of 4.51 eV without spin–orbit coupling. A narrow gap or an overlap can change much with the method, and these results with it. The 4f electrons of Tb are held in the core. That leaves out their moments, which would scatter the carriers, and their levels, which may lie in the gap and trap them.", "Within 0.3 eV of their bottom, the conduction bands have minima at X (2 valleys). Valleys with a barrier of under 15 meV between them count as one.", "BoltzTraP2 interpolated the bands from 732 k-points that symmetry leaves distinct, and misses further points in and around the overlap by about 15 meV.", "If the real crystal has a gap, even HSE06 may leave it too narrow or closed, since the structure was relaxed without one, which can move the bonds that set it.", "The undoped values hang on the overlap, and the coefficient above all on the assumption that electrons and holes have the same relaxation time.", "The values without an axis are for grains of all orientations side by side. It can conduct under 5% as well along c as it does at best, so the coefficient there is of little use, and a few carriers of the other sign can set it.", "The highest power factor is sought among the dopings of 10¹⁷ to 10²¹ per cm³ that give the coefficient the carriers' own sign, and leave the Fermi level within 0.5 eV of the overlap. At 600 and 900 K there is no such doping. At 300 K its coefficient is under 100 μV/K in size, so the carriers' own conduction of heat would leave a poor thermoelectric.", "The remaining notes are on the crystal's structure and ground state.", "The crystal lies 73 meV per atom above another structure of this formula, one from the Materials Project in space group P2_1/c."]}, "run_times": {"this_property": ["VASP, r²SCAN single point, 2 runs (6 atoms): 31 s (75 k-points, light settings) and 1.8 min (384 k-points) on 4 vCPUs (AMD EPYC).", "VASP, r²SCAN single point with band energies (6 atoms, 384 k-points, bands at 121 k-points): 4.3 min on 4 vCPUs (AMD EPYC).", "VASP, r²SCAN+SOC single point with band energies, 4 runs (6 atoms, 432 k-points): from 4.6 min (bands at 40 k-points) to 17 min (bands at 208 k-points) on 16 vCPUs, summing to 45 min.", "BoltzTraP2, band interpolation and Boltzmann transport (6 atoms, 15 bands, 732 irreducible k-points): 25 s on 4 vCPUs (AMD EPYC).", "BoltzTraP2, band interpolation and search for valleys (6 atoms, 15 bands, 732 irreducible k-points): 17 s on 4 vCPUs (AMD EPYC).", "Together these used 13 vCPU-hours."]}}